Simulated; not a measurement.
{"formula": "Ba2Au3In6", "space_group": "P-62m", "property": "plasma frequency and Fermi velocity", "method": {"name": "r²SCAN", "program": "The DFT code and BoltzTraP2 26.3.1", "known_error": "In our tests on 28 metals, its plasma frequencies missed the measured ones by 13% in the median and were mostly too high, most of all in the magnets Fe and FeSn, at 1.7 and 2.6 times the measured."}, "notes": ["BoltzTraP2 interpolated the bands from 405 irreducible k-points. The sums over the Fermi surface are at 300 K, without spin–orbit coupling. The plasma frequency is Drude's, unscreened. All electrons are taken to have one mean free path λ, which isn't calculated. Correlations that make electrons heavier are left out."], "values": {"plasma_frequency_eV": 3.45, "rms_fermi_velocity_1e5_m_per_s": 5.26, "resistivity_times_mean_free_path_1e-16_ohm_m2": 24.2, "lowest_plasma_frequency_eV": 3.0, "highest_plasma_frequency_eV": 4.22, "resistivity_times_mean_free_path_along_best_axis_1e-16_ohm_m2": 14.9, "resistivity_times_mean_free_path_along_worst_axis_1e-16_ohm_m2": 35.2}, "structure": {"cell": {"a": 8.641, "c": 4.651}, "sites": [["Ba", "2c", "1/3", "2/3", 0], ["Au", "3g", 0.3709, 0, 0.5], ["In", "3f", 0.1972, 0, 0], ["In", "3g", 0.6939, 0, 0.5]], "relaxed_in": "r²SCAN", "starting_structure": "a calculated one from the Alexandria database"}, "ground_state": {"method": "r²SCAN", "program": "dft", "energy_above_hull_meV_per_atom": 39, "magnetic_order": "none"}, "notes_on_the_results": {"notes": ["The plasma frequency is 3.00 eV in the ab plane and 4.22 along c, with a root mean square of 3.45. On their own k-mesh, these sums have 0.45 states per eV and atom at the Fermi level.", "The resistivity times λ is 35.2 × 10⁻¹⁶ Ω m² in the ab plane and 14.9 along c, with a harmonic mean of 24.2."]}, "run_times": {"this_property": ["r²SCAN single point with band energies (11 atoms, 225 k-points, bands at 42 k-points): 36 s on 4 vCPUs (AMD EPYC).", "r²SCAN single point with band energies, 6 runs (11 atoms, 225 k-points): from 16 s (bands at 80 k-points) to 40 s (bands at 320 k-points) on 16 vCPUs (AMD EPYC), summing to 3.1 min.", "BoltzTraP2, band interpolation and Boltzmann transport, 4 runs (11 atoms, 7 bands): from 5 s (80 irreducible k-points) to 7 s (405 irreducible k-points) on 4 vCPUs (AMD EPYC), summing to 25 s.", "Together these used 54 vCPU-minutes."]}}